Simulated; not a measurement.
{"formula": "CeZnGa", "space_group": "P6_3/mmc", "property": "magnetic ground state among collinear orders", "method": {"name": "r²SCAN", "program": "dft", "known_error": "On compounds of Ce, Yb and the actinides in our tests, it told rightly whether a magnet has a net moment or is an antiferromagnet in 29 of 41, and gave moments to 30 of 43 that have no magnetic order."}, "notes": ["The moments are spins alone, and a site's is that within a sphere whose radius is about 0.4 of its atom's shortest bond.", "A real form can lie above another if it is made at high pressure or temperature. DFT can also misrank two forms, as r²SCAN puts rutile above anatase, and hcp Co above bcc.", "r²SCAN leaves the 4f electron of trivalent Ce at the Fermi level, which can make an insulator a metal. A partly filled 4f shell has several states in r²SCAN, and a calculation can end in one that is up to 0.1 eV per atom above the lowest.", "r²SCAN can give a metal moments that are too large, or that the real one lacks, and can choose the wrong order.", "The moment on Ce is the spin alone, without the orbital moment, which opposes the spin and is usually larger."], "caution": "Some of these results are doubtful; see the notes after them.", "values": {"magnetic_order": "antiferromagnetic", "kind_of_order_is_decided_in_this_method": true, "net_moment_μB_per_formula_unit": 0.0, "site_moments_μB": {"Ce": [1.04, -1.04]}, "list_of_orders": [{"order": "the ground state's order (spins opposed in none of the Ce–Ce pairs at 3.91 Å and 2/3 at 4.45 Å)", "energy_meV_per_magnetic_atom": -6.7}, {"order": "parallel spins", "energy_meV_per_magnetic_atom": 0}, {"order": "spins opposed in half of the Ce–Ce pairs at 3.91 Å and none at 4.45 Å", "energy_meV_per_magnetic_atom": 10.2}, {"order": "spins opposed in half of the Ce–Ce pairs at 3.91 Å and 2/3 at 4.45 Å", "energy_meV_per_magnetic_atom": 14.4}, {"order": "spins opposed in all of the Ce–Ce pairs at 3.91 Å and none at 4.45 Å", "energy_meV_per_magnetic_atom": 15.3}]}, "structure": {"cell": {"a": 4.476, "c": 7.66}, "sites": [["Ce", "2a", 0, 0, 0], ["Zn", "2c", "1/3", "2/3", 0.25], ["Ga", "2d", "1/3", "2/3", 0.75]], "relaxed_in": "r²SCAN", "starting_structure": "a calculated one from the Materials Project"}, "ground_state": {"method": "r²SCAN", "program": "dft", "energy_above_hull_meV_per_atom": 18}, "notes_on_the_results": {"notes": ["By their coarse meshes of k-points, the list's energies can be several meV off.", "The crystal lies 18 meV per atom above another structure of this formula, one built by analogy with a form of ErZnGa, in space group P6_3mc.", "Spins are parallel out to 3.83 Å, and opposed in 2/3 of the Ce–Ce pairs at 4.48 Å and in 2/3 at 5.89 Å. The spins form alternating (100) layers, 3.9 Å apart.", "This is the lowest state found from seven collinear starts. The list's distances and energies, per Ce, are from rougher runs with fewer k-points, on the structure relaxed from parallel spins. With the two compared states relaxed and with the full k-points, this state lies 10.1 meV per Ce below parallel spins. The list leaves out further states, from +25 up."]}}